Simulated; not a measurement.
{"formula": "CsGa(SeO4)2", "space_group": "P-3", "property": "Bader charges", "method": {"name": "r²SCAN, with Bader's analysis of the density", "program": "our DFT code", "known_error": "In our tests on over 100 crystals, our DFT code's and VASP's mean charges of an element differed by 0.01 e in the median, and by about 0.3 e at most, in perchlorates, where our DFT code's match a calculation with all the electrons."}, "notes": ["A Bader charge is not an oxidation state: in a salt it's usually smaller, and in an alloy it also counts how the atoms share the space.", "Our own script averages the atoms' charges, and gives any maximum of the density on a bond between two like atoms of a non-metal or metalloid to those atoms.", "The remaining notes are on the crystal's structure and ground state.", "The gap in r²SCAN is typically 20 to 30% too narrow, by our tests."], "values": {"mean_charges_e": {"Cs": 0.92, "Ga": 2.12, "Se": 3.01, "O": -1.13}, "mean_basin_volumes_Å3": {"Cs": 36.8, "Ga": 6.8, "Se": 8.3, "O": 15.9}}, "structure": {"cell": {"a": 4.98, "c": 9.105}, "sites": [["Cs", "1a", 0, 0, 0], ["Ga", "1b", 0, 0, 0.5], ["Se", "2d", "1/3", "2/3", 0.3141], ["O", "2d", "1/3", "2/3", 0.1364], ["O", "6g", 0.0377, 0.3344, 0.3716]], "relaxed_in": "r²SCAN", "starting_structure": "a calculated one, made by putting other elements into a structure from the Materials Project or the Crystallography Open Database and relaxing it with the learned potential PET-OMat"}, "ground_state": {"method": "r²SCAN", "program": "our DFT code", "energy_above_hull_meV_per_atom": 0, "magnetic_order": "none"}, "notes_on_the_results": {"notes": ["The basins leave out 4% of the cell, where the density is under 0.001 electrons per bohr³."]}, "run_times": {"this_property": ["Our DFT code, r²SCAN single point with Bader charges (12 atoms, 243 k-points): 14 s on 4 vCPUs (AMD EPYC)."]}}